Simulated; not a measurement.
{"formula": "Sr2NiH4", "space_group": "Pmmn", "property": "electric field gradients and quadrupole couplings", "method": {"name": "r²SCAN", "program": "our DFT code", "known_error": "In our tests on 74 crystals, 83 quadrupole couplings of various elements lay typically 10% from the measured ones, and within 25% four times in five, though small ones can be far off."}, "notes": ["The gradients are for atoms at rest. Vzz is the tensor's principal value of largest size. A coupling is the size of eQVzz/h, for the isotope's tabulated quadrupole moment Q (Stone, IAEA, INDC(NDS)-0833, 2021). A site's number counts its element's sites in the structure's order.", "The gradient at Ni is less sure than the known error says. In our repeats of gradients over 0.3 × 10²¹ V/m² that passed our other checks, our DFT code's and VASP's sizes differed by over a quarter at 17 of 48 sites of Ni and 12 of 44 of Ir, against 4% of all others.", "Our tests had no ²H."], "caution": "Some of these results are doubtful; see the notes after them.", "structure": {"origin_choice": 2, "cell": {"a": 5.236, "b": 7.484, "c": 5.394}, "sites": [["Sr", "4e", 0.25, 0.5031, 0.2358], ["Ni", "2a", 0.25, 0.25, 0.7853], ["H", "4e", 0.25, 0.0505, 0.7012], ["H", "4f", 0.0157, 0.25, 0.9829]], "relaxed_in": "r²SCAN", "starting_structure": "a calculated one from the Alexandria database"}, "values": {"sites": {"Sr": {"Vzz_1e21_V_per_m2": 1.08, "asymmetry": 0.79, "isotope": "87Sr", "quadrupole_coupling_size_MHz": 7.95, "highest_NQR_line_MHz": 1.26}, "Ni": {"Vzz_1e21_V_per_m2": 0.92, "asymmetry": 0.98, "isotope": "61Ni", "quadrupole_coupling_size_MHz": 3.61, "highest_NQR_line_MHz": 2.07}, "H1": {"Vzz_1e21_V_per_m2": 0.86, "asymmetry": 0.1, "Vzz_axis": "towards a neighbouring Ni", "isotope": "2H", "quadrupole_coupling_size_MHz": 0.06, "highest_NQR_line_MHz": 0.046}, "H2": {"Vzz_1e21_V_per_m2": 0.51, "asymmetry": 0.07, "Vzz_axis": "towards a neighbouring Ni", "isotope": "2H", "quadrupole_coupling_size_MHz": 0.035, "highest_NQR_line_MHz": 0.027}}}, "ground_state": {"method": "r²SCAN", "program": "our DFT code", "energy_above_hull_meV_per_atom": 38, "magnetic_order": "none"}, "notes_on_the_results": {"notes": ["Where the asymmetry is near 1, Vzz's sign and axis say little.", "The remaining notes are on the crystal's structure and ground state.", "Another structure of this formula, one built by analogy with a form of Mg₂NiH₄, in space group C2/c, lies 6 meV per atom below the crystal.", "At its size, the gap in r²SCAN is typically 20 to 40% too narrow, by our tests, and can be under half the real one."]}, "run_times": {"this_property": ["Our DFT code, r²SCAN single point with electric field gradients (14 atoms, 200 k-points): 22 s on 4 vCPUs (Intel Xeon)."]}}